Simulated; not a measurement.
{"formula": "La6Fe2In", "space_group": "Immm", "property": "relaxed structure and formation energy", "method": {"name": "r²SCAN", "program": "dft", "known_error": "On magnetic metals in our tests, it missed measured formation enthalpies by 0.08 eV per atom and volumes by 2% on average. Its competing phases and elements may have used any of our builds. Put on one zero, their energies agreed within 0.13 meV per atom in nine of ten, but about one magnetic run in fifty ended in another state."}, "notes": ["A learned potential took the relaxation's first steps, and DFT finished it. No distortion of lower symmetry was looked for, except any that an order of spins or orbitals brings, so the crystal may be unstable against one.", "The hull is built from a list of measured and predicted phases of these elements, in the same method. Most of those were relaxed by a learned potential and then loosely by DFT, which in a few left the potential's cell as it was.", "In our tests the cohesive energies of 22 transition metals missed by 0.4 eV per atom on average, and a compound carries its elements' errors in proportion.", "The states at the Fermi level are averaged over about 0.1 eV.", "A label such as La1 counts that element's sites, in the structure's order.", "The formation energy is relative to double hcp La, ferromagnetic bcc Fe and tetragonal In.", "Our list of phases has no other structure of this formula, so none was compared.", "r²SCAN puts the magnetic metals Cr, Fe and Co too low in energy beside many of their compounds, so one that has been made can seem unstable, most of all where that element is among its competing phases. In our tests, the formation energies of CoSb, Co₂P, Zr₂Co, HfCo₂, FeGe, FeSi and Cr₃Si lay about 0.1 to 0.2 eV per atom above measured ones, but those of Pt's alloys with Cr or Fe (CrPt₃, FePt, FePt₃ and Fe₃Pt) lay about as far below.", "r²SCAN can give a metal moments that are too large, or that the real one lacks, and can choose the wrong order."], "caution": "Some of these results are doubtful; see the notes after them.", "structure": {"cell": {"a": 10.115, "b": 10.158, "c": 10.72}, "sites": [["La", "8l", 0, 0.291, 0.2333], ["La", "8m", 0.1968, 0, 0.1863], ["La", "8n", 0.2833, 0.3136, 0], ["Fe", "4g", 0, 0.1183, 0], ["Fe", "4i", 0, 0, 0.3936], ["In", "2b", 0, 0.5, 0.5], ["In", "2d", 0.5, 0, 0.5]], "relaxed_in": "r²SCAN", "before_relaxation": {"source": "a calculated one from the Alexandria database", "space_group": "Immm", "cell": {"a": 9.873, "b": 10.333, "c": 10.526}, "sites": [["La", "8l", 0, 0.283, 0.2209], ["La", "8m", 0.2006, 0, 0.1878], ["La", "8n", 0.2924, 0.3132, 0], ["Fe", "4g", 0, 0.1093, 0], ["Fe", "4i", 0, 0, 0.3944], ["In", "2b", 0, 0.5, 0.5], ["In", "2d", 0.5, 0, 0.5]]}}, "values": {"formation_energy_eV_per_atom": -0.072, "energy_above_hull_meV_per_atom": 102, "cohesive_energy_eV_per_atom": 4.0, "band_gap_eV": 0.0, "states_at_fermi_level_per_eV_per_atom": 0.83, "unenhanced_sommerfeld_coefficient_mJ_per_K2_per_mol_of_atoms": 1.96, "density_g_per_cm3": 6.39, "volume_Å3_per_atom": 30.59, "magnetic_order": "ferrimagnetic", "kind_of_order_is_decided_in_this_method": true, "net_moment_μB_per_formula_unit": 0.39, "dimensions_of_bonding": 3, "is_polar": false, "nearest_neighbours_Å": {"Fe–Fe": 2.28, "La–Fe": 2.98, "La–In": 3.28}, "neighbours": {"La1": "2 Fe at 3.05 and 3.42 Å, 2 In at 3.28 and 3.56 Å and 8 La at 3.60 to 3.83 Å", "La2": "3 Fe (1 at 2.98 and 2 at 3.07 Å), 10 La at 3.60 to 3.99 Å and 1 In at 3.66 Å", "La3": "3 Fe (2 at 3.11 and 1 at 3.49 Å), 2 In at 3.43 and 3.87 Å and 9 La at 3.76 to 3.86 Å", "Fe1": "1 Fe at 2.40 Å and 8 La (2 at 3.05, 4 at 3.07 and 2 at 3.49 Å)", "Fe2": "1 Fe at 2.28 Å and 8 La (2 at 2.98, 4 at 3.11 and 2 at 3.42 Å)", "In1": "12 La (4 at 3.56, 4 at 3.66 and 4 at 3.87 Å) [icosahedron]", "In2": "8 La (4 at 3.28 and 4 at 3.43 Å)"}, "shortest_distances_of_other_pairs_Å": {"Fe–In": 3.88}, "lowest_mixture_of_other_formulas": [{"formula": "La3In", "space_group": "P6_3/mmc", "share_of_atoms": 0.444, "formation_energy_eV_per_atom": -0.392, "structure_is_by_analogy": true}, {"formula": "La", "share_of_atoms": 0.333}, {"formula": "Fe", "share_of_atoms": 0.222}], "energy_above_that_mixture_meV_per_atom": 102}, "notes_on_the_results": {"notes": ["The La₃In in the mixture lies 6 meV per atom below a measured form, which is in space group Pm-3m (COD 1538828).", "Against the structure on which the magnetic orders were first compared, the lowest one's relaxation strains the crystal by up to 2.6% and shifts atoms by up to 0.12 Å."]}, "run_times": {"relaxation_and_ground_state": ["The learned potential PET-OMat, first guess at the structure, which DFT may not use (18 atoms): 10 s on 4 vCPUs (Intel Xeon).", "r²SCAN single point (18 atoms, 3×3×3 k-mesh, spin-polarised): 46 s on 4 vCPUs (Intel Xeon).", "r²SCAN single point, 19 runs: from 7 s (18 atoms, 96 k-points, light settings) to 2.4 min (36 atoms, 96 k-points, spin-polarised) on 16 vCPUs, summing to 16 min.", "r²SCAN relaxation, 3 runs (spin-polarised): from 47 s (36 atoms, 36 k-points, 5 steps) to 77 s (18 atoms, 72 k-points, 5 steps) on 16 vCPUs, summing to 2.9 min.", "r²SCAN single point with band energies (18 atoms, 192 k-points, bands at 90 k-points, spin-polarised): 3.7 min on 16 vCPUs (Intel Xeon).", "Together these used 6.1 vCPU-hours."]}}